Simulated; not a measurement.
{"material": "P6₃/mmc Hf(10-11) on P6₃22 Ni₃N(11-21)", "family": "joints between two conductors", "design": {"substrate": "Ni3N", "film": "Hf", "fit": 1}, "method": "One abrupt interface between two stoichiometric slabs in vacuum, at 0 K, with the film strained to the substrate. Indices are on the axes of each space group's standard setting. Each crystal was relaxed beforehand in r²SCAN+rVV10 in VASP. The learned potential PET-MAD ranked its faces and endings, and with D3 chose the arrangement, and but for magnetic metals and some other magnets set the film's thinning and inner displacements and each slab's far face, which DFT holds as they are. r²SCAN+rVV10 in our DFT code (PAW, 480 eV, dipole correction) relaxed up to 6 Å on each side of the interface, and the same atoms of each slab alone, for up to three pairs of endings. The values are those of the pair with the highest work of separation less the cost of its two cuts, which is the potential's less what the bare slabs gain in DFT.", "check_against_measurements": {"summary": "The works were compared with published values for 30 pairs. The 6 pairs of solid elements, whose values rest on estimated surface energies, were 0.27 J/m² off (root mean square), but the 24 of a metal on a carbide, nitride or boride, mostly measured as liquid drops and then raised by 28% (the median by which the solid metals' calculated surface energies exceed their liquids' measured surface tensions), were 1.3 J/m² too high on average, and their differences hardly beat predicting none (1.15 against 1.26 J/m²). The work functions of 41 faces, nearly all of elements, were 0.31 eV off, and 0.11 eV too low on average. Works between other compounds, and the distance, are unchecked. About a fifth of the library was added after this comparison: most of its magnets, ordered alloys and semimetals, every crystal of over 24 atoms, and those with Pr, Nd or a noble gas.", "properties": {"work of separation": {"bar": "missed, with an error in a change of 1.18 J/m², against a bar of 0.45 and 1.44 for predicting no change", "least_change_taken_as_resolved": "1.45 J/m²"}, "contact potential": {"bar": "missed, with an error in a change of 0.41 eV, against a bar of 0.30 and 0.82 for predicting no change", "least_change_taken_as_resolved": "0.45 eV"}}}, "warnings": ["Nothing tests how far the two crystals would react in time, or whether this interface could be grown. Other faces, endings or oxygen contents can give very different values."], "caution": "Some of these results are doubtful; see the notes after them.", "substrate": {"formula": "Ni3N", "space_group": "P6_322", "lattice_lengths_A": [4.57, 4.57, 4.228], "face": "(11-21)", "cells_in_the_ending": 1, "outer_planes_before_relaxing": "N, Ni₃N at 0.9 Å, Ni₃ at 1.2 Å, N at 2.0 Å", "on_the_relaxed_bare_face": "each element's outermost atom lies at a depth of 0.0 Å for N and 0.1 Å for Ni", "bare_work_function_eV": 5.08}, "film": {"formula": "Hf", "space_group": "P6_3/mmc", "lattice_lengths_A": [3.183, 3.183, 5.022], "face": "(10-11)", "cells_in_the_ending": 1, "outer_planes_before_relaxing": "Hf, Hf at 0.4 Å, Hf at 2.4 Å, Hf at 2.8 Å", "note": "The lattice lengths are the unstrained crystal's, and the bare levels the strained film's.", "bare_work_function_eV": 3.91}, "fit": "4 cells of Hf(10-11) on 2 of Ni₃N(11-21), with [2-1-1-3] along [1-213], in 76.1 Å² and 136 atoms; the film is strained by +5.0% and −0.6% in the plane and −1.6% along its normal", "values": {"work_of_separation_J_per_m2": 5.69, "shortest_distance_across_A": 2.07, "contact_potential_eV": -1.17}, "standard_errors": {}, "definitions": {"work_of_separation_J_per_m2": "The energy to part the interface into two relaxed slabs, with the film still strained.", "shortest_distance_across_A": "The shortest distance between an atom of the substrate and one of the film.", "contact_potential_eV": "The film's work function less the substrate's, on the bare faces that join."}, "search": ["the learned potential PET-MAD, with D3's dispersion, relaxed 32 placings of 2 pairs of endings, and has a work of separation of 5.78 J/m² for this one", "Ni₃N ends, before relaxing and in one cell of its face, in N, Ni₃N at 0.9 Å, Ni₃ at 1.2 Å, N at 2.0 Å", "Hf ends, before relaxing and in one cell of its face, in Hf, Hf at 0.4 Å, Hf at 2.4 Å, Hf at 2.8 Å"], "other_endings": ["in the same DFT with Ni₃N ending in Ni₃N, Ni₃ at 0.4 Å, N at 1.2 Å, Ni₃N at 2.1 Å, which ranks 0.97 J/m² behind: contact potential −1.16 eV and work of separation 4.72 J/m², with a bare work function of 5.07 eV for Ni₃N and Hf–N nearest across (its joined cell's furthest atom, of Ni, moved 0.46 Å)"], "bonding": "shortest distance across 2.07 Å (Hf–N, the film's atom first); contacts within 1.17 times their covalent radii and 0.7 Å of both atoms' shortest: Hf–N 15.8 per nm² at 2.07–2.40 Å, Hf–Ni 23.7 per nm² at 2.43–2.90 Å", "structure": {"cell_A": [[6.226, 0.0, 0.0], [-2.387, 12.221, 0.0], [0.0, 0.0, 35.84]], "symbols": "Ni Ni Ni N Ni Ni Ni N Ni Ni Ni N Ni Ni Ni N Ni Ni Ni N Ni Ni Ni N Ni Ni Ni N Ni Ni Ni N Ni Ni Ni N Ni Ni Ni N Ni Ni Ni N Ni Ni Ni N Ni Ni Ni N Ni Ni Ni N Ni Ni Ni N Ni Ni Ni N Ni Ni Ni N Ni Ni Ni N Ni Ni Ni N Ni Ni Ni N Ni Ni Ni N Ni Ni Ni N Ni Ni Ni N Ni Ni Ni N Hf Hf Hf Hf Hf Hf Hf Hf Hf Hf Hf Hf Hf Hf Hf Hf Hf Hf Hf Hf Hf Hf Hf Hf Hf Hf Hf Hf Hf Hf Hf Hf Hf Hf Hf Hf Hf Hf Hf Hf", "substrate_atoms": 96, "positions_from_the_learned_potential_A": [[3.26, 2.57, 6.95], [1.43, 0.3, 7.03], [4.87, 4.53, 6.98], [5.06, 2.71, 6.94], [0.64, 2.91, 7.15], [2.37, 4.95, 7.21], [5.23, 0.89, 7.25], [1.91, 1.81, 7.9], [0.33, 4.83, 8.84], [4.88, 2.8, 8.86], [3.22, 0.79, 8.82], [2.18, 5.05, 8.99], [4.03, 5.3, 9.15], [0.63, 1.18, 9.19], [2.31, 3.19, 9.2], [5.27, 4.2, 10.02], [4.86, 1.13, 10.82], [2.0, 5.17, 10.85], [0.34, 3.17, 10.86], [0.48, 1.31, 11.01], [2.33, 1.53, 11.15], [3.96, 3.53, 11.16], [-0.55, 5.58, 11.2], [3.59, 0.46, 12.0], [2.0, 3.49, 12.81], [0.31, 1.43, 12.86], [3.68, 5.52, 12.85], [3.84, 3.67, 13.01], [-0.54, 3.88, 13.16], [1.09, 5.9, 13.13], [4.02, 1.82, 13.2], [0.75, 2.84, 14.01], [-0.89, 5.81, 14.78], [3.71, 3.71, 14.86], [2.05, 1.81, 14.86], [0.96, 6.06, 14.96], [4.02, 0.19, 15.21], [5.72, 2.16, 15.19], [1.15, 4.23, 15.17], [4.09, 5.1, 16.0], [3.81, 2.05, 17.0], [2.19, 0.26, 16.87], [-0.78, 4.19, 16.98], [5.66, 2.29, 17.06], [1.28, 2.6, 17.1], [2.82, 4.38, 17.15], [5.96, 0.41, 17.18], [2.58, 0.19, 20.11], [2.06, 8.68, 6.95], [0.24, 6.41, 7.03], [3.68, 10.64, 6.98], [3.87, 8.83, 6.94], [-0.55, 9.02, 7.15], [1.18, 11.06, 7.21], [4.04, 7.0, 7.25], [0.71, 7.92, 7.9], [-0.86, 10.94, 8.84], [3.68, 8.91, 8.86], [2.03, 6.9, 8.82], [0.99, 11.16, 8.99], [2.83, 11.41, 9.15], [-0.56, 7.29, 9.19], [1.12, 9.3, 9.2], [4.08, 10.31, 10.02], [3.67, 7.24, 10.82], [0.8, 11.28, 10.85], [-0.85, 9.28, 10.86], [-0.71, 7.42, 11.01], [1.14, 7.64, 11.15], [2.77, 9.64, 11.16], [-1.74, 11.69, 11.2], [2.4, 6.57, 12.0], [0.76, 9.61, 12.82], [-0.91, 7.55, 12.86], [2.49, 11.65, 12.86], [2.6, 9.79, 13.0], [-1.78, 10.02, 13.16], [-0.09, 12.02, 13.17], [2.79, 7.94, 13.21], [-0.54, 8.96, 14.02], [-2.08, 11.96, 14.82], [2.46, 9.95, 14.83], [0.78, 7.94, 14.79], [-0.23, 12.18, 15.02], [2.8, 6.21, 15.2], [4.45, 8.25, 15.21], [-0.16, 10.34, 15.2], [2.86, 11.31, 16.06], [2.36, 8.24, 16.62], [0.73, 6.48, 16.75], [3.9, 10.14, 17.04], [4.17, 8.28, 17.17], [-0.2, 8.76, 17.12], [1.42, 10.54, 17.1], [4.59, 6.46, 17.1], [2.6, 6.77, 19.44], [2.78, 3.6, 28.9], [-0.42, 4.4, 28.53], [1.01, 2.42, 26.7], [4.09, 3.22, 26.22], [0.13, 4.29, 24.25], [2.29, 2.04, 23.84], [4.46, 3.13, 21.87], [1.31, 3.82, 21.5], [2.57, 2.14, 19.27], [5.72, 2.53, 19.15], [1.82, 0.54, 28.9], [4.85, 1.34, 28.53], [3.88, 11.59, 26.7], [3.13, 0.17, 26.22], [5.39, 1.24, 24.25], [-1.06, 11.21, 23.84], [3.63, 0.13, 21.94], [0.63, 0.67, 21.32], [-0.8, 11.04, 18.9], [2.18, 11.8, 19.18], [-1.53, 9.71, 28.9], [1.5, 10.51, 28.53], [2.92, 8.53, 26.7], [-0.21, 9.33, 26.22], [2.05, 10.4, 24.25], [4.21, 8.15, 23.84], [0.21, 9.28, 21.76], [3.31, 10.02, 21.45], [4.53, 7.99, 19.31], [1.48, 8.61, 19.0], [3.73, 6.65, 28.9], [0.54, 7.45, 28.53], [1.96, 5.48, 26.7], [-1.17, 6.28, 26.22], [1.09, 7.35, 24.25], [3.25, 5.1, 23.84], [-0.65, 6.18, 21.78], [2.35, 6.94, 21.5], [3.9, 5.05, 19.39], [0.89, 5.45, 18.94]], "relaxed_positions_A": [[3.26, 2.57, 6.95], [1.43, 0.3, 7.03], [4.87, 4.53, 6.98], [5.06, 2.71, 6.94], [0.64, 2.91, 7.15], [2.37, 4.95, 7.21], [5.23, 0.89, 7.25], [1.91, 1.81, 7.9], [0.33, 4.83, 8.84], [4.88, 2.8, 8.86], [3.22, 0.79, 8.82], [2.18, 5.05, 8.99], [4.03, 5.3, 9.15], [0.63, 1.18, 9.19], [2.31, 3.19, 9.2], [5.27, 4.2, 10.02], [4.86, 1.13, 10.82], [2.0, 5.17, 10.85], [0.34, 3.17, 10.86], [0.48, 1.31, 11.01], [2.33, 1.53, 11.15], [3.96, 3.53, 11.16], [-0.55, 5.58, 11.2], [3.59, 0.46, 12.0], [2.0, 3.49, 12.83], [0.32, 1.43, 12.86], [3.68, 5.52, 12.85], [3.84, 3.67, 13.0], [-0.55, 3.88, 13.17], [1.1, 5.91, 13.14], [4.02, 1.82, 13.19], [0.73, 2.84, 14.02], [-0.89, 5.81, 14.79], [3.71, 3.71, 14.85], [2.04, 1.82, 14.87], [0.95, 6.08, 14.96], [4.03, 0.19, 15.22], [5.72, 2.16, 15.21], [1.13, 4.25, 15.18], [4.07, 5.1, 15.99], [3.8, 2.06, 17.05], [2.19, 0.26, 16.86], [-0.82, 4.18, 16.99], [5.67, 2.3, 17.1], [1.29, 2.59, 17.13], [2.78, 4.4, 17.14], [5.92, 0.42, 17.18], [2.53, 0.24, 20.11], [2.06, 8.68, 6.95], [0.24, 6.41, 7.03], [3.68, 10.64, 6.98], [3.87, 8.83, 6.94], [-0.55, 9.02, 7.15], [1.18, 11.06, 7.21], [4.04, 7.0, 7.25], [0.71, 7.92, 7.9], [-0.86, 10.94, 8.84], [3.68, 8.91, 8.86], [2.03, 6.9, 8.82], [0.99, 11.16, 8.99], [2.83, 11.41, 9.15], [-0.56, 7.29, 9.19], [1.12, 9.3, 9.2], [4.08, 10.31, 10.02], [3.67, 7.24, 10.82], [0.8, 11.28, 10.85], [-0.85, 9.28, 10.86], [-0.71, 7.42, 11.01], [1.14, 7.64, 11.15], [2.77, 9.64, 11.16], [-1.74, 11.69, 11.2], [2.4, 6.57, 12.0], [0.78, 9.6, 12.84], [-0.9, 7.54, 12.86], [2.49, 11.65, 12.86], [2.61, 9.79, 13.0], [-1.77, 10.01, 13.16], [-0.09, 12.02, 13.18], [2.8, 7.94, 13.2], [-0.53, 8.96, 14.02], [-2.06, 11.96, 14.84], [2.48, 9.92, 14.84], [0.81, 7.95, 14.82], [-0.21, 12.19, 15.01], [2.79, 6.22, 15.21], [4.47, 8.26, 15.22], [-0.14, 10.35, 15.2], [2.87, 11.3, 16.05], [2.38, 8.22, 16.7], [0.67, 6.47, 16.76], [3.89, 10.15, 17.06], [4.19, 8.3, 17.21], [-0.19, 8.77, 17.16], [1.42, 10.55, 17.11], [4.49, 6.47, 17.1], [2.57, 6.76, 19.45], [2.73, 3.59, 28.93], [-0.47, 4.39, 28.56], [0.96, 2.42, 26.73], [4.05, 3.22, 26.25], [0.08, 4.29, 24.28], [2.24, 2.04, 23.87], [4.44, 3.12, 21.89], [1.26, 3.83, 21.53], [2.56, 2.17, 19.31], [5.71, 2.56, 19.2], [1.77, 0.54, 28.93], [4.8, 1.34, 28.56], [3.84, 11.58, 26.73], [3.09, 0.16, 26.25], [5.34, 1.24, 24.28], [-1.11, 11.2, 23.87], [3.56, 0.1, 21.94], [0.52, 0.69, 21.34], [-0.81, 11.05, 18.95], [2.23, 11.79, 19.21], [-1.58, 9.7, 28.93], [1.45, 10.51, 28.56], [2.88, 8.53, 26.73], [-0.26, 9.33, 26.25], [2.0, 10.4, 24.28], [4.16, 8.15, 23.87], [0.2, 9.26, 21.82], [3.27, 10.02, 21.48], [4.53, 8.01, 19.33], [1.49, 8.64, 19.07], [3.69, 6.65, 28.93], [0.49, 7.45, 28.56], [1.92, 5.47, 26.73], [-1.22, 6.27, 26.25], [1.04, 7.35, 24.28], [3.2, 5.09, 23.87], [-0.66, 6.2, 21.78], [2.33, 6.92, 21.54], [3.88, 5.05, 19.38], [0.84, 5.49, 18.97]], "largest_force_eV_per_A": 0.026}, "notes_on_the_results": {"warnings": ["The joined cell has rearranged, moving an atom of N in Ni₃N by 2.4 Å, and another search could end elsewhere.", "The crystals have begun to react or mix, and the values include that. These atoms have lost at least half of their shortest bonds to their own crystal, and are bonded to the other: 4 Ni of Ni₃N (from N to Hf) and 2 N of Ni₃N (from Ni to Hf).", "Alone, the slab of Ni₃N has rearranged, moving an atom of N by 3.3 Å. Its bare levels are that slab's, and the work is measured against it."]}, "run_times": ["structure search with the learned potential PET-MAD and D3 (136 atoms): 362 s on 16 vCPUs (AMD EPYC).", "r²SCAN+rVV10 relaxation of a slab in our DFT code, 5 runs (40 to 136 atoms): 119 to 1,337 s each on 16 vCPUs (AMD EPYC, Intel Xeon).", "r²SCAN+rVV10 single point of a slab in our DFT code, 5 runs (40 to 136 atoms): 172 to 772 s each on 16 vCPUs (AMD EPYC, Intel Xeon)."]}